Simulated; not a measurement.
{"formula": "Zn3BeSe4", "space_group": "P-43m", "property": "self-trapping of a carrier as a small polaron", "of": {"carrier": "hole"}, "method": {"name": "r²SCAN supercell at one k-point, searched from several distortions in PBEsol, with the carrier's self-interaction avoided by taking its energy from an orbital of the distorted, neutral cell and its forces from a run with a twentieth of it, and corrected for the cell's size", "program": "VASP 6.6.1, with our DFT code for the permittivities, and pydefect 0.10.1 for the correction", "known_error": "In 34 cases in oxides and halides, of which only three were free holes, it agreed with measurement on whether a carrier traps itself."}, "notes": ["A starting distortion around a single atom was calculated for Se and Zn, and for no other element. The valence-band top is mixed with Zn's 3d levels, which r²SCAN puts too high. That favours a free hole, so a hole that would trap itself may have been missed.", "The remaining notes are on the crystal's structure and ground state.", "The gap in r²SCAN is typically 20 to 30% too narrow, by our tests."], "values": {"trapping_energy_eV": 0.0}, "structure": {"cell": {"a": 5.54}, "sites": [["Zn", "3c", 0, 0.5, 0.5], ["Be", "1a", 0, 0, 0], ["Se", "4e", 0.2367, 0.2367, 0.2367]], "relaxed_in": "r²SCAN", "starting_structure": "a calculated one, made by putting other elements into a structure from the Materials Project or the Crystallography Open Database and relaxing it with the learned potential PET-OMat"}, "ground_state": {"method": "r²SCAN", "program": "our DFT code", "energy_above_hull_meV_per_atom": 17, "magnetic_order": "none"}, "notes_on_the_results": {"notes": ["The supercell has 48 atoms, and its images lie 9.6 Å apart. In that cell, at one mean-value k-point, away from Γ, VASP relaxed four starting distortions with PBEsol, in which none bound the hole, and then the likeliest of them with r²SCAN. In r²SCAN, at that k-point, the undistorted cell's highest filled orbital is 77% on Se and 22% on Zn, counting only what lies within spheres about the atoms.", "No self-trapped hole was found. Held on a single Se (one with 1 Be and 3 Zn neighbours), it costs 0.54 eV more than a free hole at the valence-band top, and is on the verge of spreading out. So the trapping energy is given as 0. A large polaron, wider than the cell, isn't ruled out."]}, "run_times": {"this_property": ["Our DFT code, r²SCAN single point (8 atoms, 54 k-points): 6 s on 4 vCPUs (AMD EPYC).", "Our DFT code, r²SCAN DFPT Γ-point phonons, permittivity and Born charges with their ground state (8 atoms, 5×5×5 k-mesh, further k-points of its own for the field's response): 22 s on 16 vCPUs (AMD EPYC).", "pydefect, finite-size charge corrections, 2 runs: 4 s each on 4 vCPUs (AMD EPYC)."]}}